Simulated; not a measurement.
{"formula": "Cd3O2(SO4)", "space_group": "P-1", "property": "electric field gradients and quadrupole couplings", "method": {"name": "r²SCAN", "program": "dft", "known_error": "In our tests on 74 crystals, 83 quadrupole couplings of various elements lay typically 10% from the measured ones, and within 25% four times in five, though small ones can be far off."}, "notes": ["The gradients are for atoms at rest. Vzz is the tensor's principal value of largest size. A coupling is the size of eQVzz/h, for the isotope's tabulated quadrupole moment Q (Stone, IAEA, INDC(NDS)-0833, 2021). A site's number counts its element's sites in the structure's order.", "The remaining notes are on the crystal's structure and ground state.", "The gap of an oxide of Zn, Cd, In or tetravalent Sn in r²SCAN is often half the real one."], "caution": "Some of these results are doubtful; see the notes after them.", "structure": {"cell": {"a": 6.984, "b": 6.954, "c": 6.889, "alpha": 61.36, "beta": 90.02, "gamma": 75.17}, "sites": [["Cd", "2i", 0.1542, 0.0429, 0.1408], ["Cd", "2i", 0.2714, 0.5002, 0.1608], ["Cd", "2i", 0.3184, 0.9915, 0.6563], ["S", "2i", 0.2147, 0.5336, 0.6615], ["O", "2i", 0.0963, 0.7672, 0.4915], ["O", "2i", 0.0836, 0.4257, 0.8245], ["O", "2i", 0.1807, 0.865, 0.9506], ["O", "2i", 0.343, 0.136, 0.3023], ["O", "2i", 0.2993, 0.393, 0.5578], ["O", "2i", 0.3795, 0.5479, 0.7869]], "relaxed_in": "r²SCAN", "starting_structure": "a calculated one from the Open Quantum Materials Database"}, "values": {"sites": {"Cd1": {"Vzz_1e21_V_per_m2": -17.8, "asymmetry": 0.32}, "Cd2": {"Vzz_1e21_V_per_m2": -22.1, "asymmetry": 0.24}, "Cd3": {"Vzz_1e21_V_per_m2": -20.5, "asymmetry": 0.72}, "S": {"Vzz_1e21_V_per_m2": 0.54, "asymmetry": 0.93, "isotope": "33S", "quadrupole_coupling_size_MHz": 0.902, "highest_NQR_line_MHz": 0.512}, "O1": {"Vzz_1e21_V_per_m2": 13.7, "asymmetry": 0.13, "Vzz_axis": "towards a neighbouring S", "isotope": "17O", "quadrupole_coupling_size_MHz": 8.46, "highest_NQR_line_MHz": 2.53}, "O2": {"Vzz_1e21_V_per_m2": 13.9, "asymmetry": 0.16, "Vzz_axis": "towards a neighbouring S", "isotope": "17O", "quadrupole_coupling_size_MHz": 8.58, "highest_NQR_line_MHz": 2.56}, "O3": {"Vzz_1e21_V_per_m2": 2.63, "asymmetry": 0.87, "Vzz_axis": "at 22° to its shortest bond (to Cd)", "isotope": "17O", "quadrupole_coupling_size_MHz": 1.63, "highest_NQR_line_MHz": 0.44}, "O4": {"Vzz_1e21_V_per_m2": -1.73, "asymmetry": 0.99, "isotope": "17O", "quadrupole_coupling_size_MHz": 1.07, "highest_NQR_line_MHz": 0.284}, "O5": {"Vzz_1e21_V_per_m2": 13.8, "asymmetry": 0.22, "Vzz_axis": "towards a neighbouring S", "isotope": "17O", "quadrupole_coupling_size_MHz": 8.53, "highest_NQR_line_MHz": 2.53}, "O6": {"Vzz_1e21_V_per_m2": 13.9, "asymmetry": 0.05, "Vzz_axis": "towards a neighbouring S", "isotope": "17O", "quadrupole_coupling_size_MHz": 8.59, "highest_NQR_line_MHz": 2.58}}}, "ground_state": {"method": "r²SCAN", "program": "dft", "energy_above_hull_meV_per_atom": 0, "magnetic_order": "none"}, "notes_on_the_results": {"notes": ["By Löwdin's projections, O2's p orbital along the axis of Vzz holds 1.47 electrons, and the two across it 1.81 each on average; O5's p orbital along the axis of Vzz holds 1.47 electrons, and the two across it 1.81 each on average; O6's p orbital along the axis of Vzz holds 1.47 electrons, and the two across it 1.81 each on average. These counts move charge from anions to cations, so they compare only between sites with like neighbours, and to about 0.03 electron. In our tests such counts followed large changes of a gradient, but not always those of about 10%.", "Where the asymmetry is near 1, Vzz's sign and axis say little.", "The remaining notes are on the crystal's structure and ground state.", "The crystal's relaxation moved far from the starting structure."]}, "run_times": {"this_property": ["r²SCAN single point with electric field gradients (20 atoms, 180 k-points): 20 s on 16 vCPUs (Intel Xeon).", "r²SCAN single point (20 atoms, 180 k-points): 37 s on 16 vCPUs (Intel Xeon).", "Together these used 15 vCPU-minutes."]}}